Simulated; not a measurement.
{"formula": "ZrPd7Sb2", "space_group": "I4/mmm", "property": "relaxed structure and formation energy", "method": {"name": "r²SCAN", "program": "dft", "known_error": "On compounds other than oxides and halides in our tests, it missed measured formation enthalpies by 0.06 eV per atom and volumes by 1.6% on average. Its competing phases and elements may have used any of our builds. Put on one zero, their energies agreed within 0.13 meV per atom in nine of ten, but about one magnetic run in fifty ended in another state."}, "notes": ["A learned potential took the relaxation's first steps, and DFT finished it. No distortion of lower symmetry was looked for, except any that an order of spins or orbitals brings, so the crystal may be unstable against one.", "The values with spin–orbit coupling rest on a further run, with no atom moved. All the others leave it out.", "The hull is built from a list of measured and predicted phases of these elements, in the same method. Most of those were relaxed by a learned potential and then loosely by DFT, which in a few left the potential's cell as it was.", "In our tests the cohesive energies of 22 transition metals missed by 0.4 eV per atom on average, and a compound carries its elements' errors in proportion.", "The states at the Fermi level are averaged over about 0.1 eV.", "A label such as Pd1 counts that element's sites, in the structure's order.", "The formation energy is relative to ω-Zr (lower in r²SCAN than its usual form), fcc Pd (ferromagnetic in r²SCAN, unlike the real metal; the moments lower that metal by about 10 meV per Pd atom) and rhombohedral Sb.", "Our list of phases has no other structure of this formula, so none was compared."], "values": {"formation_energy_eV_per_atom": -0.574, "energy_above_hull_meV_per_atom": 32, "cohesive_energy_eV_per_atom": 4.52, "band_gap_eV": 0.0, "states_at_fermi_level_per_eV_per_atom": 0.32, "unenhanced_sommerfeld_coefficient_mJ_per_K2_per_mol_of_atoms": 0.75, "density_g_per_cm3": 9.97, "volume_Å3_per_atom": 17.98, "magnetic_order": "none", "formation_energy_with_spin_orbit_eV_per_atom": -0.568, "band_gap_with_spin_orbit_eV": 0.0, "states_at_fermi_level_with_spin_orbit_per_eV_per_atom": 0.31, "dimensions_of_bonding": 3, "is_polar": false, "nearest_neighbours_Å": {"Pd–Sb": 2.69, "Pd–Pd": 2.82, "Zr–Pd": 2.82}, "neighbours": {"Zr": "12 Pd (8 at 2.82 and 4 at 2.84 Å) [cuboctahedron]", "Pd1": "8 Pd at 2.82 Å and 4 Zr at 2.84 Å [cuboctahedron]", "Pd2": "4 Sb at 2.70 Å and 4 Pd at 2.84 Å", "Pd3": "2 Sb at 2.69 Å, 2 Zr at 2.82 Å and 6 Pd (2 at 2.82 and 4 at 2.84 Å)", "Sb": "8 Pd (4 at 2.69 and 4 at 2.70 Å) [distorted cube]"}, "lowest_mixture_of_other_formulas": [{"formula": "Pd2Sb", "space_group": "Cmc2_1", "share_of_atoms": 0.6, "formation_energy_eV_per_atom": -0.446, "structure_is_from": "the Materials Project"}, {"formula": "ZrPd3", "space_group": "P6_3/mmc", "share_of_atoms": 0.4, "formation_energy_eV_per_atom": -0.847, "structure_is_from": "the Materials Project"}], "energy_above_that_mixture_meV_per_atom": 32}, "structure": {"cell": {"a": 4.02, "c": 22.257}, "sites": [["Zr", "2a", 0, 0, 0], ["Pd", "2b", 0, 0, 0.5], ["Pd", "4d", 0, 0.5, 0.25], ["Pd", "8g", 0, 0.5, 0.0888], ["Sb", "4e", 0, 0, 0.3309]], "relaxed_in": "r²SCAN", "before_relaxation": {"source": "a calculated one from the Alexandria database", "space_group": "I4/mmm", "cell": {"a": 4.057, "c": 22.406}, "sites": [["Zr", "2a", 0, 0, 0], ["Pd", "2b", 0, 0, 0.5], ["Pd", "4d", 0, 0.5, 0.25], ["Pd", "8g", 0, 0.5, 0.0893], ["Sb", "4e", 0, 0, 0.3304]]}}, "notes_on_the_results": {"notes": ["No lower state came from starting with parallel or opposed spins."]}, "run_times": {"relaxation_and_ground_state": ["The learned potential PET-MAD, first guess at the structure, which DFT may not use (10 atoms): 15 s on 4 vCPUs (AMD EPYC).", "r²SCAN single point, 8 runs (10 atoms): from 8 s (243 k-points, light settings) to 19 s (576 k-points) on 4 vCPUs (AMD EPYC), summing to 1.8 min.", "r²SCAN single point, 3 runs (20 atoms, 100 k-points, spin-polarised, light settings): 14 to 18 s each on 16 vCPUs (AMD EPYC), summing to 49 s.", "r²SCAN relaxation (10 atoms, 243 k-points, 5 steps): 8 s on 16 vCPUs (AMD EPYC).", "r²SCAN single point with band energies (10 atoms, 256 k-points, bands at 119 k-points): 9 s on 16 vCPUs (AMD EPYC).", "r²SCAN single point with density of states (10 atoms, 147 k-points, 1,176-point k-mesh for the density of states): 22 s on 4 vCPUs (AMD EPYC).", "r²SCAN+SOC single point with density of states (10 atoms, 147 k-points, 1,176-point k-mesh for the density of states): 25 s on 16 vCPUs (AMD EPYC).", "Together these used 34 vCPU-minutes."]}}